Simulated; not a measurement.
{"formula": "Ca6MgAg2", "space_group": "Immm", "property": "relaxed structure and formation energy", "method": {"name": "r²SCAN", "program": "dft", "known_error": "On alloys and other crystals with few anions or none in our tests, it missed measured formation enthalpies by 0.05 eV per atom and volumes by 1.5% on average. Its competing phases and elements may have used any of our builds. Put on one zero, their energies agreed within 0.13 meV per atom in nine of ten, but about one magnetic run in fifty ended in another state."}, "notes": ["The hull is built from a list of measured and predicted phases of these elements, in the same method. Most of those were relaxed by a learned potential and then loosely by DFT, which in a few left the potential's cell as it was.", "In our tests the cohesive energies of 22 transition metals missed by 0.4 eV per atom on average, and a compound carries its elements' errors in proportion.", "The states at the Fermi level are averaged over about 0.1 eV.", "A label such as Ca1 counts that element's sites, in the structure's order.", "The formation energy is relative to fcc Ca, hcp Mg and fcc Ag.", "Our list of phases has no other structure of this formula, so none was compared."], "values": {"formation_energy_eV_per_atom": -0.17, "energy_above_hull_meV_per_atom": 10, "cohesive_energy_eV_per_atom": 2.39, "band_gap_eV": 0.0, "states_at_fermi_level_per_eV_per_atom": 0.89, "unenhanced_sommerfeld_coefficient_mJ_per_K2_per_mol_of_atoms": 2.09, "density_g_per_cm3": 2.69, "volume_Å3_per_atom": 32.93, "magnetic_order": "none", "dimensions_of_bonding": 3, "is_polar": false, "nearest_neighbours_Å": {"Ag–Ag": 2.91, "Ca–Ag": 3.07, "Mg–Ag": 3.22, "Ca–Mg": 3.45}, "neighbours": {"Ca1": "2 Ag at 3.07 and 3.47 Å, 2 Mg at 3.45 and 3.55 Å and 9 Ca at 3.78 to 4.06 Å", "Ca2": "3 Ag (1 at 3.07 and 2 at 3.29 Å), 1 Mg at 3.65 Å and 8 Ca at 3.78 to 3.90 Å", "Ca3": "3 Ag (2 at 3.17 and 1 at 3.22 Å), 2 Mg at 3.48 and 3.86 Å and 10 Ca at 3.76 to 4.31 Å", "Mg1": "2 Ag at 3.22 Å and 8 Ca (4 at 3.45 and 4 at 3.48 Å)", "Mg2": "12 Ca (4 at 3.55, 4 at 3.65 and 4 at 3.86 Å) [icosahedron]", "Ag1": "8 Ca (2 at 3.07, 2 at 3.22 and 4 at 3.29 Å) and 1 Mg at 3.22 Å", "Ag2": "1 Ag at 2.91 Å and 8 Ca (2 at 3.07, 4 at 3.17 and 2 at 3.47 Å)"}, "lowest_mixture_of_other_formulas": [{"formula": "Ca4MgAg", "space_group": "F-43m", "share_of_atoms": 0.667, "formation_energy_eV_per_atom": -0.155, "structure_is_by_analogy": true}, {"formula": "Ca5Ag3", "space_group": "I4/mcm", "share_of_atoms": 0.222, "formation_energy_eV_per_atom": -0.257, "structure_is_from": "the Materials Project"}, {"formula": "Ca3Ag", "space_group": "Pnma", "share_of_atoms": 0.111, "formation_energy_eV_per_atom": -0.178, "structure_is_by_analogy": true}], "energy_above_that_mixture_meV_per_atom": 10}, "structure": {"cell": {"a": 10.03, "b": 10.264, "c": 11.516}, "sites": [["Ca", "8l", 0, 0.1945, 0.2447], ["Ca", "8m", 0.311, 0, 0.3358], ["Ca", "8n", 0.2915, 0.1834, 0], ["Mg", "2a", 0, 0, 0], ["Mg", "2c", 0.5, 0.5, 0], ["Ag", "4g", 0, 0.314, 0], ["Ag", "4j", 0.5, 0, 0.1261]], "relaxed_in": "r²SCAN", "before_relaxation": {"source": "a calculated one from the Alexandria database", "space_group": "Immm", "cell": {"a": 10.044, "b": 10.196, "c": 11.54}, "sites": [["Ca", "8l", 0, 0.1955, 0.245], ["Ca", "8m", 0.3071, 0, 0.3342], ["Ca", "8n", 0.2902, 0.1848, 0], ["Mg", "2a", 0, 0, 0], ["Mg", "2c", 0.5, 0.5, 0], ["Ag", "4g", 0, 0.3212, 0], ["Ag", "4j", 0.5, 0, 0.1273]]}}, "notes_on_the_results": {"notes": ["DFT reaches this structure both by itself and after a learned potential has taken the relaxation's first steps. No distortion of lower symmetry was looked for, except any that an order of spins or orbitals brings, so the crystal may be unstable against one.", "Weak moments appear on a coarse mesh of k-points, but not on the finest."]}, "run_times": {"relaxation_and_ground_state": ["The learned potential PET-MAD, first guess at the structure, which DFT may not use (18 atoms): 28 s on 4 vCPUs (AMD EPYC).", "r²SCAN single point, 7 runs (18 atoms): from 9 s (72 k-points, light settings) to 4.7 min (192 k-points, spin-polarised) on 4 vCPUs, summing to 15 min.", "r²SCAN relaxation, 4 runs (18 atoms, spin-polarised): from 42 s (3×3×3 k-mesh, 3 steps) to 4.8 min (72 k-points, 6 steps) on 4 vCPUs (Intel Xeon), summing to 12 min.", "r²SCAN single point with band energies (18 atoms, 96 k-points, bands at 92 k-points): 53 s on 4 vCPUs (AMD EPYC 9R45).", "Together these used 1.9 vCPU-hours."]}}